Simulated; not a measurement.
{"formula": "SrCd3Ti4O12", "space_group": "Im-3", "property": "spin–orbit splittings at the band edges", "method": {"name": "r²SCAN with spin–orbit coupling", "program": "dft", "known_error": "In our tests on 11 semiconductors with no atom heavier than tellurium, r²SCAN's split-off energies were typically 5% under the measured ones (in Carrier and Wei, arXiv:cond-mat/0403409), while its gaps are usually too narrow, and its spin splittings have had only one test against measurement (Sakano et al., arXiv:1205.3005)."}, "notes": ["The bands, and so the gap, were made self-consistent with spin–orbit coupling, with no atom moved.", "The crystal has an inversion, which with time reversal keeps every level twofold, so no band's spins are split.", "The remaining notes are on the crystal's structure and ground state.", "The gap in r²SCAN is typically 20 to 30% too narrow, by our tests."], "structure": {"cell": {"a": 7.657}, "sites": [["Sr", "2a", 0, 0, 0], ["Cd", "6b", 0, 0.5, 0.5], ["Ti", "8c", 0.25, 0.25, 0.25], ["O", "24g", 0, 0.2042, 0.2874]], "relaxed_in": "r²SCAN", "starting_structure": "a calculated one from the Open Quantum Materials Database"}, "values": {"r²SCAN_gap_without_the_coupling_eV": 2.52, "r²SCAN_gap_with_the_coupling_eV": 2.51, "valence_top_at": "H", "conduction_bottom_at": "H", "valence_split_off_energy_eV": 0.023, "valence_spin_splitting_meV": 0, "valence_spin_splitting_coefficient_α_eV_Å": 0, "conduction_spin_splitting_meV": 0, "conduction_spin_splitting_coefficient_α_eV_Å": 0}, "ground_state": {"method": "r²SCAN", "program": "dft", "energy_above_hull_meV_per_atom": 15, "magnetic_order": "none"}, "notes_on_the_results": {"notes": ["Without the coupling, the valence edge at H is a threefold level. With it, the edge there is fourfold, counting spins, and a twofold level lies 23 meV lower, which is the split-off energy.", "Without the coupling, the conduction edge isn't a threefold level that lies clear of the other bands, so it gets no split-off energy."]}, "run_times": {"this_property": ["r²SCAN+SOC single point with band energies (20 atoms, 4×4×4 k-mesh, with a search for the band edges over many further k-points): 7 s on 16 vCPUs (AMD EPYC)."]}}